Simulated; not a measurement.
{"formula": "Na2PmPuTe4", "space_group": "P2/m", "property": "refractive index and optical absorption", "method": {"name": "r²SCAN+rVV10 by independent particles, moved to HSE06's gap, without excitons, local fields, phonons or spin–orbit coupling", "program": "our DFT code", "known_error": "We have no test on magnets or with 4f electrons held in the core, and in our tests on 54 other crystals with direct gaps over 1.2 eV, it missed the refractive index measured below the gap by 3% on average."}, "notes": ["Spin–orbit coupling, which is left out, splits a partly filled f shell, and may change the gap and this spectrum markedly.", "The onsets share the error of HSE06's gap. We have no test on such magnets, and in our tests on four magnetic dioxides of actinides HSE06 missed the measured gap by 0.3 eV on average.", "The remaining notes are on the crystal's structure and ground state.", "Pm is calculated as trivalent, with its 4f electrons held in the core, so their moment and levels are left out. Its PAW file is pslibrary's, regenerated with an added f projector that was set by agreement with VASP.", "A partly filled 5f shell has several states in r²SCAN, and a calculation can end in one that is up to 0.1 eV per atom above the lowest, with another gap and another ranking of the magnetic orders.", "With moments on an open 5f shell, the gap in r²SCAN+rVV10 was typically one to two thirds of HSE06's in our tests, both without spin–orbit coupling, which may narrow them.", "With spin–orbit coupling a gap in r²SCAN+rVV10 is usually too narrow, so it needn't be nearer the real one than the gap without.", "The ground state's values with spin–orbit coupling are our DFT code's without it, plus the changes that VASP finds in r²SCAN, since our DFT code can't add it with our PAW files that hold 4f electrons in the core.", "r²SCAN+rVV10 can choose the wrong magnetic order, or give one to a crystal that really has none."], "caution": "Some of these results are doubtful; see the notes after them.", "values": {"refractive_index_at_long_wavelengths": 2.58, "electronic_permittivity": 6.66, "refractive_index_at_589_nm": 2.91, "refractive_index_at_589_nm_by_polarisation": {"nearly perpendicular to the ab plane": 2.65, "along b": 2.94, "at 5° from a": 3.13}, "birefringence_at_long_wavelengths": 0.221, "birefringence_at_589_nm": 0.475, "abbe_number": null, "onset_of_direct_absorption_at_1_per_μm_eV": 1.94, "onset_above_band_gap_eV": 0.2, "onset_of_direct_absorption_at_10_per_μm_eV": 2.59, "direct_absorption_at_589_nm_per_μm": 4.3, "efficiency_of_an_ideal_solar_cell_0.5_μm_thick_by_direct_absorption_percent": 22.1}, "structure": {"cell": {"a": 7.771, "b": 4.522, "c": 7.837, "beta": 109.53}, "sites": [["Na", "1a", 0, 0, 0], ["Na", "1e", 0.5, 0.5, 0], ["Pm", "1f", 0, 0.5, 0.5], ["Pu", "1g", 0.5, 0, 0.5], ["Te", "2m", 0.2479, 0, 0.7411], ["Te", "2n", 0.2539, 0.5, 0.2601]], "relaxed_in": "r²SCAN+rVV10", "starting_structure": "a calculated one from the Alexandria database"}, "ground_state": {"method": "r²SCAN+rVV10", "program": "our DFT code", "energy_above_hull_meV_per_atom": 0, "magnetic_order_without_4f_moments": "antiferromagnetic"}, "notes_on_the_results": {"notes": ["Every transition is moved up by 0.89 eV, which makes the least direct gap 1.75 eV, as in HSE06. That is also its band gap, to within 0.02 eV.", "The transition across r²SCAN+rVV10's least direct gap is weak: its Kane energy 2|p|²/m is 0.01 eV, as a mean over polarisations. The first transition at that point whose mean Kane energy is 1 eV or more lies 1.59 eV higher.", "Some polarisation reaches 1 per μm at 1.86 eV, and at 2.34 eV all of them do, a spread of 0.48 eV. The first polarisation lies along b and the last at 31° from c, 90° apart. In between, the strongest absorption falls back to 1.3 per μm, at 1.94 eV.", "Up to 9 eV, the mean ε₂, smoothed by 0.1 eV, has peaks of 8.3 at 4.0 eV and 9.6 at 6.2 eV.", "Light of 589 nm lies above the direct gap, so the index there is the real part of a complex one, which we haven't tested and which can change fast with the wavelength. The mean index rises by 0.2939 from 656 to 486 nm, for an Abbe number of 6.5, which doesn't count, since the crystal absorbs at or near those wavelengths.", "Sunlight (AM1.5G) offers 21.4 mA/cm² above the band gap of 1.74 eV, of which a film 500 nm thick on a mirror, with no reflection at its front, absorbs 16.7. With only the radiative loss of a perfect absorber with that gap, a film's efficiency would be 22.1%. That is as uncertain as the absorption near the edge.", "The shift exceeds the gap that it corrects, so the strength of the absorption near the edge is uncertain. Where that absorption is strong, the index is uncertain too, even at long wavelengths. In a magnet one shift for all transitions is crude, and those within an ion's own shell, which colour many such crystals, are missing. With Pu, spin–orbit coupling could lower the edge by anything from almost nothing to about 1.2 eV, and no value from this spectrum is corrected for that. If p, d or f levels of Pu and Te form a band edge, spin–orbit coupling mixes them, which can brighten a weak or forbidden transition, though not one that parity forbids, and can shrink the spread between polarisations. The 4f electrons of Pm are held in the core, so every transition from or to them is missing, and the real crystal can absorb light below these onsets. r²SCAN+rVV10 misplaces the f levels of Pu, so the transitions from or to them are unreliable.", "The remaining notes are on the crystal's structure and ground state.", "The ground state's moments on plutonium are the spins alone, without the orbital moments that spin–orbit coupling brings. The real moments on plutonium, and their order, may be quite different, or they may vanish.", "The ground state's band edges weren't searched for again with spin–orbit coupling, so its gap with that may be too wide."]}, "run_times": {"this_property": ["Our DFT code, HSE06 single point with band energies (16 atoms, 18 k-points, bands at 6 k-points, spin-polarised): 9.2 min on 16 vCPUs (AMD EPYC).", "Our DFT code, HSE06 single point with band energies (16 atoms, 18 k-points, bands at 6 k-points, spin-polarised): 28 min on 32 vCPUs (AMD EPYC).", "Our DFT code, PBEsol+U single point, 2 runs (16 atoms, 6 k-points, spin-polarised): 11 s to 1.7 min each on 4 vCPUs (AMD EPYC).", "Our DFT code, PBEsol+U search for the lowest filling of the orbitals (16 atoms, 6 k-points, spin-polarised, light settings): 2.4 min on 4 vCPUs (AMD EPYC).", "Our DFT code, r²SCAN+rVV10 single point with independent-particle optics, 2 runs (16 atoms, 96 k-points, spin-polarised): 84 s (1 k-point for the optics, 61 empty bands) and 16 min (124 empty bands, k·p interpolation between the k-points) on 16 vCPUs (AMD EPYC).", "Together these used 22 vCPU-hours."]}}